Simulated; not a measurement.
{"formula": "Mg2NiAuN", "space_group": "P4/mmm", "property": "electric field gradients and quadrupole couplings", "method": {"name": "r²SCAN", "program": "our DFT code", "known_error": "These runs use our DFT code's usual PAW data, as the ground state did."}, "notes": ["The gradients are for atoms at rest. Vzz is the tensor's principal value of largest size. A coupling is the size of eQVzz/h, for the isotope's tabulated quadrupole moment Q (Stone, IAEA, INDC(NDS)-0833, 2021).", "Spin–orbit coupling is left out, which can move the gradients at and beside Au. In our tests it moved some heavy elements' by next to nothing, and Bi's in Bi₂Se₃ by over half.", "The gradients are those of the magnetic state, whose order, uneven filling of the orbitals or slight distortion can give a site a gradient or an asymmetry that the structure's symmetry forbids. Where it makes a site's atoms differ, the largest is given. An NQR line leaves out the hyperfine field of that order, which would split it.", "The remaining notes are on the crystal's structure and ground state.", "r²SCAN can give a metal moments that are too large, or that the real one lacks, and can choose the wrong order."], "caution": "Some of these results are doubtful; see the notes after them.", "values": {"sites": {"Mg": {"Vzz_1e21_V_per_m2": -2.36, "asymmetry": 0.03, "isotope": "25Mg", "quadrupole_coupling_size_MHz": 11.4, "highest_NQR_line_MHz": 3.41}, "Ni": {"Vzz_1e21_V_per_m2": -1.34, "asymmetry": 0.03, "isotope": "61Ni", "quadrupole_coupling_size_MHz": 5.24, "highest_NQR_line_MHz": 2.62}, "Au": {"Vzz_1e21_V_per_m2": -8.24, "asymmetry": 0.03, "Vzz_axis": "along c", "isotope": "197Au", "quadrupole_coupling_size_MHz": 109, "highest_NQR_line_MHz": 54.5}, "N": {"Vzz_1e21_V_per_m2": 0.0}}}, "structure": {"cell": {"a": 4.332, "c": 3.654}, "sites": [["Mg", "2e", 0, 0.5, 0.5], ["Ni", "1a", 0, 0, 0], ["Au", "1c", 0.5, 0.5, 0], ["N", "1b", 0, 0, 0.5]], "relaxed_in": "r²SCAN", "starting_structure": "a calculated one from the Alexandria database"}, "ground_state": {"method": "r²SCAN", "program": "our DFT code", "energy_above_hull_meV_per_atom": 109, "magnetic_order": "antiferromagnetic"}, "notes_on_the_results": {"notes": ["By Löwdin's projections in our DFT code, Au's d orbitals hold 9.85 electrons, and dxy + dx²−y² − (dxz + dyz)/2 − dz² is +0.01, with z along the axis of Vzz. These counts move charge from anions to cations, so they compare only between sites with like neighbours, and to about 0.03 electron. A positive imbalance makes Vzz more positive, but uneven p orbitals, which aren't counted, often outweigh it.", "At N, Vzz is under 0.005 in size, and is counted as zero.", "The gradient at Au is less sure than the known error says. Those of linear gold(I) were 11 to 38% too small, and those of square-planar gold(III) up to 1.9 mm/s off, most of all where the measured one is near zero.", "The gradient at Ni is less sure than the known error says. In our repeats of gradients over 0.3 × 10²¹ V/m² that passed our other checks, our DFT code's and VASP's sizes differed by over a quarter at 17 of 48 sites of Ni, against 4% of the sites of most other elements.", "At Mg and Ni, a coarser mesh of k-points may change the gradient by up to a quarter, or by 0.04 × 10²¹ V/m² where it is small."]}, "run_times": {"this_property": ["Our DFT code, r²SCAN single point with electric field gradients (10 atoms, 2,816 k-points, spin-polarised): 2.5 min on 16 vCPUs (Intel Xeon).", "Our DFT code, r²SCAN single point with electric field gradients on a coarser k-mesh as a check (10 atoms, 1,430 k-points, spin-polarised): 54 s on 16 vCPUs (Intel Xeon).", "Our DFT code, r²SCAN single point (10 atoms, 640 k-points, spin-polarised): 42 s on 16 vCPUs (AMD EPYC).", "Together these used 65 vCPU-minutes."]}}